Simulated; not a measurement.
{"formula": "Gd2Si2O7", "space_group": "P2_1/c", "property": "surface energy and band edges", "of": {"face": "(0 0 1)", "termination": "O, with O at 0.54 Å and GdO2 at 0.69 Å beneath it as cut"}, "method": {"name": "r²SCAN on a slab, with HSE06 for the band edges that are marked so", "program": "dft", "known_error": "Magnets with a gap are untested, and on ten faces of other crystals ionisation energies were on average 0.8 eV too low in r²SCAN and 0.4 eV off in HSE06, and up to 1.7 and 1.1 too low."}, "notes": ["The slab was started in the crystal's magnetic order, and no other was tried at the face.", "The band edges are the crystal's own, and leave out the face's states in the gap.", "The moments are sizes, for each element's outermost atoms, however deep those lie. Each is within a sphere whose radius is about 0.4 of its atom's shortest bond, so a change in that bond at the face changes the value by that alone.", "The cut breaks 22.9 Gd–O (2.37 to 3.02 Å) bonds per nm², for the two new faces together.", "The slab's atoms weren't shaken in DFT, so any distortion that orders the orbitals at the face may have been missed. In our tests with a U on six faces whose ions have a choice of orbitals, shaking lowered two surface energies, by 12 and 23%.", "The slab is bare and stoichiometric. A learned potential (PET-OMat, with Tb for Gd) chose its cut and starting positions, from which r²SCAN relaxed it, with its middle held. A reconstruction may have been missed.", "The remaining notes are on the crystal's structure and ground state.", "The measured crystal that matches it was made under high pressure, and may be only metastable at normal pressure.", "A real form can lie above another if it is made at high pressure or temperature. DFT can also misrank two forms, as r²SCAN puts rutile above anatase, and hcp Co above bcc.", "The gap in r²SCAN is typically 20 to 30% too narrow, by our tests.", "r²SCAN can choose the wrong magnetic order, or give one to a crystal that really has none."], "caution": "Some of these results are doubtful; see the notes after them.", "values": {"surface_energy_J_per_m2": 0.84, "ionisation_energy_eV": 6.83, "electron_affinity_eV": 2.32, "ionisation_energy_hse06_eV": 7.61, "electron_affinity_hse06_eV": 1.17, "gap_at_face_eV": 4.05, "filled_surface_states_above_valence_top_eV": 0.26, "empty_surface_states_below_conduction_bottom_eV": 0.21, "tensile_surface_stress_averaged_over_directions_N_per_m": 0.5, "outer_atoms_move_out_from_slab_middle_A": {"O": -0.01}, "moment_within_spheres_of_topmost_atoms_μB": {"Gd": 6.84}, "their_moment_within_spheres_in_the_crystal_μB": {"Gd": 6.88}}, "structure": {"cell": {"a": 6.561, "b": 6.658, "c": 12.551, "beta": 107.79}, "sites": [["Gd", "4e", 0.0284, 0.1084, 0.3624], ["Gd", "4e", 0.3483, 0.1783, 0.1545], ["Si", "4e", 0.2098, 0.5766, 0.3894], ["Si", "4e", 0.3967, 0.674, 0.085], ["O", "4e", 0.0033, 0.7217, 0.3328], ["O", "4e", 0.1619, 0.108, 0.9601], ["O", "4e", 0.2241, 0.0113, 0.5487], ["O", "4e", 0.2901, 0.6685, 0.6505], ["O", "4e", 0.2972, 0.5092, 0.2873], ["O", "4e", 0.3742, 0.0901, 0.341], ["O", "4e", 0.4074, 0.7167, 0.4683]], "relaxed_in": "r²SCAN", "starting_structure": "a measured one from the Crystallography Open Database", "slab": {"atoms": 88, "thickness_A": 23.9, "surface_cell": {"a": 6.56, "b": 6.66, "gamma": 90.0}}}, "ground_state": {"method": "r²SCAN", "program": "dft", "energy_above_hull_meV_per_atom": 12, "magnetic_order": "ferrimagnetic", "kind_of_order_is_decided_in_this_method": false}, "notes_on_the_results": {"notes": ["The surface stress isn't converged with thickness: a thinner slab gives 0.8 N/m.", "The remaining notes are on the crystal's structure and ground state.", "The crystal lies 12 meV per atom above another structure of this formula, a measured one (COD 8103805) in space group P-1.", "The magnetic order is undecided, since the lowest states are too close to rank with confidence. Its opposed Gd moments are equal, as in an antiferromagnet, and it counts as ferrimagnetic only because no symmetry relates their sites."]}, "run_times": {"this_property": ["The learned potential PET-OMat, first guess at the structure, which DFT may not use (44 atoms): 16 s on 4 vCPUs (AMD EPYC).", "The learned potential PET-OMat, screening and relaxations of candidate slabs, 4 runs: from 2.8 min (at most 96 atoms, 1 face) to 14 min (at most 200 atoms, 8 faces) on 16 vCPUs (AMD EPYC), summing to 32 min.", "r²SCAN relaxation in a fixed cell (88 atoms, 6 k-points, spin-polarised, cell with vacuum, 9 steps): 1.8 min on 16 vCPUs (AMD EPYC).", "r²SCAN relaxation in a fixed cell (44 atoms, 9 k-points, spin-polarised, cell with vacuum, 5 steps): 3.0 min on 4 vCPUs (Intel Xeon Platinum 8259CL).", "r²SCAN relaxation in a fixed cell (88 atoms, 6 k-points, spin-polarised, cell with vacuum, 8 steps): 8 s on one H100 GPU.", "r²SCAN single point, 3 runs (spin-polarised): from 26 s (44 atoms, 32 k-points) to 97 s (88 atoms, 8 k-points, cell with vacuum) on 16 vCPUs, summing to 2.5 min.", "r²SCAN single point (44 atoms, 32 k-points, spin-polarised): 2.8 min on 4 vCPUs (Intel Xeon Platinum 8259CL).", "r²SCAN single point, 2 runs (spin-polarised, cell with vacuum): 4 s (44 atoms, 16 k-points) and 6 s (88 atoms, 8 k-points) on one H100 GPU.", "r²SCAN relaxation in a fixed cell, 3 runs (spin-polarised, cell with vacuum): from 1.8 min (88 atoms, 9 k-points, 7 steps) to 3.2 min (132 atoms, 6 k-points, 7 steps) on 16 vCPUs (AMD EPYC), summing to 8.1 min.", "r²SCAN single point, 6 runs (spin-polarised, cell with vacuum): from 18 s (44 atoms, 4 k-points) to 3.1 min (132 atoms, 8 k-points) on 16 vCPUs (AMD EPYC), summing to 9.0 min.", "r²SCAN single point with band energies, 5 runs (spin-polarised): from 10 s (44 atoms, 18 k-points, bands at 1 k-point) to 5.1 min (132 atoms, 8 k-points, bands at 17 k-points, cell with vacuum) on 16 vCPUs (AMD EPYC), summing to 13 min.", "HSE06 single point with band energies (44 atoms, 12 k-points, bands at 1 k-point, spin-polarised): 67 s on 16 vCPUs (AMD EPYC).", "HSE06 single point, 3 runs (spin-polarised, cell with vacuum): from 68 s (44 atoms, 4 k-points) to 2.3 min (88 atoms, 2 k-points) on 16 vCPUs (AMD EPYC), summing to 5.1 min.", "Together these used 20 vCPU-hours and 18 s of an H100.", "These runs were for 3 cuts of its faces together."]}}